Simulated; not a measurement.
{"formula": "LaAlGe", "space_group": "P6_3/mmc", "property": "electric field gradients and quadrupole couplings", "method": {"name": "r²SCAN", "program": "dft", "known_error": "In our tests on 74 crystals, 83 quadrupole couplings of various elements lay typically 10% from the measured ones, and within 25% four times in five, though small ones can be far off."}, "notes": ["The gradients are for atoms at rest. Vzz is the tensor's principal value of largest size. A coupling is the size of eQVzz/h, for the isotope's tabulated quadrupole moment Q (Stone, IAEA, INDC(NDS)-0833, 2021)."], "caution": "Some of these results are doubtful; see the notes after them.", "structure": {"cell": {"a": 4.275, "c": 8.972}, "sites": [["La", "2a", 0, 0, 0], ["Al", "2c", "1/3", "2/3", 0.25], ["Ge", "2d", "1/3", "2/3", 0.75]], "relaxed_in": "r²SCAN", "starting_structure": "a calculated one from the Alexandria database"}, "values": {"sites": {"La": {"Vzz_1e21_V_per_m2": 3.57, "asymmetry": 0.0, "isotope": "139La", "quadrupole_coupling_size_MHz": 17.8, "highest_NQR_line_MHz": 3.81}, "Al": {"Vzz_1e21_V_per_m2": -0.97, "asymmetry": 0.0, "Vzz_axis": "along c", "isotope": "27Al", "quadrupole_coupling_size_MHz": 3.46, "highest_NQR_line_MHz": 1.04}, "Ge": {"Vzz_1e21_V_per_m2": -1.95, "asymmetry": 0.0, "isotope": "73Ge", "quadrupole_coupling_size_MHz": 9.22, "highest_NQR_line_MHz": 1.54}}}, "ground_state": {"method": "r²SCAN", "program": "dft", "energy_above_hull_meV_per_atom": 29, "magnetic_order": "none"}, "notes_on_the_results": {"notes": ["By Löwdin's projections, Al's p orbital along the axis of Vzz holds 0.85 electrons, and the two across it 0.66 each on average. These counts move charge from anions to cations, so they compare only between sites with like neighbours, and to about 0.03 electron. In our tests an imbalance of under 0.2 electron followed the gradient poorly.", "At La and Ge, a coarser mesh of k-points may change the gradient by up to a quarter, or by 0.04 × 10²¹ V/m² where it is small.", "The remaining notes are on the crystal's structure and ground state.", "The crystal lies 29 meV per atom above another structure of this formula, a measured one (COD 4343609) in space group I4_1md."]}, "run_times": {"this_property": ["r²SCAN single point with electric field gradients, 2 runs (6 atoms): 14 s (1,575 k-points) and 20 s (3,249 k-points) on 4 vCPUs (Intel Xeon).", "r²SCAN single point (6 atoms, 864 k-points): 18 s on 4 vCPUs (Intel Xeon).", "Together these used 3.5 vCPU-minutes."]}}